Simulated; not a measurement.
{"formula": "Au3HfTe4", "space_group": "P-43m", "property": "electric field gradients and quadrupole couplings", "method": {"name": "r²SCAN+rVV10", "program": "dft", "known_error": "These runs use's own PAW data, which differ from the ground state's."}, "notes": ["The gradients are for atoms at rest. Vzz is the tensor's principal value of largest size. A coupling is the size of eQVzz/h, for the isotope's tabulated quadrupole moment Q (Stone, IAEA, INDC(NDS)-0833, 2021).", "Spin–orbit coupling is left out, which can move the gradients at and beside Au, Hf and Te. In our tests it moved some heavy elements' by next to nothing, and Bi's in Bi₂Se₃ by over half."], "caution": "Some of these results are doubtful; see the notes after them.", "structure": {"cell": {"a": 6.151}, "sites": [["Au", "3c", 0, 0.5, 0.5], ["Hf", "1b", 0.5, 0.5, 0.5], ["Te", "4e", 0.2335, 0.2335, 0.2335]], "relaxed_in": "r²SCAN+rVV10", "starting_structure": "a calculated one from the Alexandria database"}, "values": {"sites": {"Au": {"Vzz_1e21_V_per_m2": -8.77, "asymmetry": 0.0, "Vzz_axis": "along ⟨100⟩", "isotope": "197Au", "quadrupole_coupling_size_MHz": 116, "highest_NQR_line_MHz": 58.0}, "Hf": {"Vzz_1e21_V_per_m2": 0.0}, "Te": {"Vzz_1e21_V_per_m2": -22.6, "asymmetry": 0.0}}}, "ground_state": {"method": "r²SCAN+rVV10", "program": "dft", "energy_above_hull_meV_per_atom": 63, "magnetic_order": "none"}, "notes_on_the_results": {"notes": ["Among the atoms of Au, Vzz lies along 3 different directions.", "By Löwdin's projections in the DFT code, Au's d orbitals hold 9.68 electrons, and dxy + dx²−y² − (dxz + dyz)/2 − dz² is +0.03, with z along the axis of Vzz. These counts move charge from anions to cations, so they compare only between sites with like neighbours, and to about 0.03 electron. A positive imbalance makes Vzz more positive, but uneven p orbitals, which aren't counted, often outweigh it.", "The gradient at Au is less sure than the known error says. Those of linear gold(I) were 11 to 38% too small, and those of square-planar gold(III) up to 1.9 mm/s off, most of all where the measured one is near zero.", "At Te, a coarser mesh of k-points may change the gradient by up to a quarter, or by 0.04 × 10²¹ V/m² where it is small."]}, "run_times": {"this_property": ["r²SCAN+rVV10 single point with electric field gradients (8 atoms, 2,048 k-points): 56 s on 4 vCPUs (Intel Xeon).", "r²SCAN+rVV10 single point with electric field gradients on a coarser k-mesh as a check (8 atoms, 864 k-points): 46 s on 4 vCPUs (Intel Xeon).", "r²SCAN+rVV10 single point (8 atoms, 500 k-points): 31 s on 4 vCPUs (AMD EPYC).", "Together these used 8.9 vCPU-minutes."]}}